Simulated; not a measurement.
{"formula": "Mg3Pt2Ag", "space_group": "Cmmm", "property": "optical response and colour of a metal", "method": {"name": "r²SCAN", "program": "dft", "known_error": "In our tests on 21 metals, its reflectance near 633 nm missed the measured one by 4 percentage points in the median, but by 19 to 28 in copper, TiN and AuAl₂, and in an earlier test by 38 in VN."}, "notes": ["The spectrum is that of independent particles, without local fields or spin–orbit coupling. The free electrons' damping isn't calculated, but taken as 0.1 eV. The transitions between bands are smeared by 0.1 eV, and their lifetimes, which would smooth peaks and dips, are left out.", "A reflectance is a flat surface's at normal incidence, and the colour is that of its mirror reflection in daylight. They and ε are means over polarisations. The film is free-standing and has that mean ε, and the sunlight is AM1.5G. The sphere is far smaller than the wavelength, and a value for a range is a mean over photon energy.", "The lowest plasmon is taken as the first energy at which ε₁ rises through zero with an ε₂ under 2, or under 5 if that zero is sharp. The strongest peak of energy loss can lie far higher. Over 8 eV ε₁ often grazes zero, so the plasmon can be many eV wide, and another zero could have counted. Its energy hasn't been tested against measurement."], "structure": {"cell": {"a": 4.634, "b": 14.046, "c": 3}, "sites": [["Mg", "2a", 0, 0, 0], ["Mg", "4i", 0, 0.3224, 0], ["Pt", "4j", 0, 0.1584, 0.5], ["Ag", "2c", 0.5, 0, 0.5]], "relaxed_in": "r²SCAN", "starting_structure": "a calculated one from the Alexandria database"}, "values": {"unscreened_plasma_energy_of_free_electrons_eV": 6.75, "least_unscreened_plasma_energy_over_polarisations_eV": 5.25, "polarisation_of_plasmon_and_onset": "along a", "lowest_plasmon_eV": 14.51, "interband_onset_eV": null, "reflectance_percent": {"450 nm": 67, "550 nm": 68, "633 nm": 71, "650 nm": 71}, "permittivity_at_633_nm": {"ε1": -14, "ε2": 13}, "interband_ε2": {"0.5 eV": 71, "0.75 eV": 45, "1 eV": 38, "1.25 eV": 26, "1.5 eV": 17, "2 eV": 12, "3 eV": 7.8, "5 eV": 3.8}, "plasmonic_quality_−ε1/ε2_at_633_nm": 1.0, "colour_CIELAB": {"L*": 86, "a*": 1, "b*": 1, "C*": 2}, "sunlight_absorbed_by_an_opaque_piece_percent": 25, "daylight_through_a_10_nm_film_percent": 31, "width_of_hyperbolic_range_eV": 0.0, "absorption_of_a_small_sphere_in_water_um2_per_um3": {"400 to 700 nm": 19, "700 to 1350 nm": 3.5}, "mean_interband_ε2_from_800_to_2500_nm": 37}, "ground_state": {"method": "r²SCAN", "program": "dft", "energy_above_hull_meV_per_atom": 14, "magnetic_order": "none"}, "notes_on_the_results": {"notes": ["The free electrons' plasma energy is 6.75 eV (7.6 along a, 7.2 along b and 5.3 along c). The plasmon is given for light polarised along a, where the crystal conducts best. That polarisation's ε₁ first rises through zero at 7.04 eV, but with an ε₂ of 2.6 that is too damped to count as a plasmon. With such a loss a zero counts only if its width is under a fifth of its energy, and this one's width is 5.29 eV. The lowest zero that is sharp, or has little loss, is the plasmon at 14.51 eV.", "For light polarised along a, the ε₂ of the transitions between bands is already over 1 at 0.3 eV, the lowest energy that is looked at, so no onset is given. A clear window, in which it stays under 1 just above the plasmon, is looked for only where the plasmon lies under 5 eV.", "At 633 nm, by axis, ε is −18 + 12i along a, −21 + 13i along b and −2.6 + 15i along c. Depending on the polarisation, it reflects 79% along a, 81% along b and 53% along c, a contrast of 28 points.", "The absorption of a small sphere of it in water has no strong, clear peak between 0.5 and 5 eV, but rises to 110 μm² per μm³ by 5 eV. The sphere's plasmon needs ε₁ near −3.5 and a small ε₂.", "From 7.05 eV to 7.59 eV, ε₁ is negative for one polarisation and positive for another. But to count as hyperbolic it has to be larger in size than ε₂ in both, and no such range is 0.05 eV wide. Within that stretch it comes nearest at 7.38 eV, where ε is 0.32 + 2.5i along a, 0.12 + 2.4i along b and −0.30 + 2.4i along c."]}, "run_times": {"this_property": ["r²SCAN single point with independent-particle optics (6 atoms, 640 k-points, 160-point k-mesh for the optics, 84 bands, k·p interpolation between the k-points): 44 s on 4 vCPUs (AMD EPYC)."]}}